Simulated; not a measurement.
{"formula": "NbVF6", "space_group": "P-1", "property": "infrared spectrum", "method": {"name": "r²SCAN+U (U = 1 eV on V), from the harmonic vibrations at Γ and the Born charges, with those charges from Berry phases, and with the electronic permittivity in HSE06", "program": "dft", "known_error": "In our tests of r²SCAN on 200 measured infrared and Raman lines of 41 crystals, half of the frequencies were within 1.6% and nine in ten within 7%, soft ones worst, but no intensity was compared with a measurement; none of those tests was on a magnet."}, "notes": ["In our tests HSE06's electronic permittivity was 5% below the measured one in MnO, and 7 to 25% below PBEsol+U's in four oxides.", "By symmetry, the optical modes are 9Ag, seen in Raman spectra alone; and 12Au, seen in infrared spectra alone.", "The lines are at their harmonic, transverse frequencies. Stability away from Γ wasn't calculated. Intensities are areas, averaged over directions and for a mole of the formula as it's written. A relative one has the largest as 100, and is null where symmetry forbids the line. Only the main shares of the kinetic energy are given. A line with no motion named may still stretch bonds.", "The remaining notes are on the crystal's structure and ground state.", "r²SCAN+U can choose the wrong magnetic order, or give one to a crystal that really has none."], "caution": "Some of these results are doubtful; see the notes after them.", "values": {"infrared_active_lines": 12, "strongest_line_cm-1": 531, "its_intensity_km_per_mol": 923, "total_intensity_km_per_mol": 2945, "highest_polar_longitudinal_frequency_cm-1": 652, "lines": [{"frequency_cm-1": 71, "symmetry": "Ag", "relative_intensity": null, "raman_active": true, "kinetic_energy": "F 100%"}, {"frequency_cm-1": 96, "symmetry": "Ag", "relative_intensity": null, "raman_active": true, "kinetic_energy": "F 100%"}, {"frequency_cm-1": 154, "symmetry": "Au", "relative_intensity": 4, "raman_active": false, "kinetic_energy": "F 92%"}, {"frequency_cm-1": 169, "symmetry": "Au", "relative_intensity": 5, "raman_active": false, "kinetic_energy": "F 94%"}, {"frequency_cm-1": 179, "symmetry": "Ag", "relative_intensity": null, "raman_active": true, "kinetic_energy": "F 100%"}, {"frequency_cm-1": 185, "symmetry": "Au", "relative_intensity": 2, "raman_active": false, "kinetic_energy": "F 88%"}, {"frequency_cm-1": 214, "symmetry": "Au", "relative_intensity": 6, "raman_active": false, "kinetic_energy": "F 55%, Nb 29%, V 16%"}, {"frequency_cm-1": 223, "symmetry": "Au", "relative_intensity": 4, "raman_active": false, "kinetic_energy": "F 49%, V 31%, Nb 20%"}, {"frequency_cm-1": 232, "symmetry": "Ag", "relative_intensity": null, "raman_active": true, "kinetic_energy": "F 100%"}, {"frequency_cm-1": 235, "symmetry": "Au", "relative_intensity": 10, "raman_active": false, "kinetic_energy": "F 76%, Nb 17%"}, {"frequency_cm-1": 242, "symmetry": "Ag", "relative_intensity": null, "raman_active": true, "kinetic_energy": "F 100%"}, {"frequency_cm-1": 248, "symmetry": "Ag", "relative_intensity": null, "raman_active": true, "kinetic_energy": "F 100%"}, {"frequency_cm-1": 329, "symmetry": "Au", "relative_intensity": 6, "raman_active": false, "kinetic_energy": "V 59%, F 23%, Nb 18%", "motion": "stretches V–F"}, {"frequency_cm-1": 338, "symmetry": "Au", "relative_intensity": 2, "raman_active": false, "kinetic_energy": "V 64%, Nb 21%", "motion": "stretches V–F"}, {"frequency_cm-1": 367, "symmetry": "Au", "relative_intensity": 4, "raman_active": false, "kinetic_energy": "V 43%, F 38%, Nb 19%", "motion": "stretches V–F"}, {"frequency_cm-1": 393, "symmetry": "Ag", "relative_intensity": null, "raman_active": true, "kinetic_energy": "F 100%", "motion": "stretches Nb–F and V–F"}, {"frequency_cm-1": 485, "symmetry": "Ag", "relative_intensity": null, "raman_active": true, "kinetic_energy": "F 100%", "motion": "stretches Nb–F and V–F"}, {"frequency_cm-1": 501, "symmetry": "Au", "relative_intensity": 87, "raman_active": false, "kinetic_energy": "F 81%, Nb 16%", "motion": "stretches Nb–F and V–F"}, {"frequency_cm-1": 512, "symmetry": "Au", "relative_intensity": 89, "raman_active": false, "kinetic_energy": "F 80%, Nb 17%", "motion": "stretches Nb–F"}, {"frequency_cm-1": 531, "symmetry": "Au", "relative_intensity": 100, "raman_active": false, "kinetic_energy": "F 78%, Nb 20%", "motion": "stretches Nb–F"}, {"frequency_cm-1": 567, "symmetry": "Ag", "relative_intensity": null, "raman_active": true, "kinetic_energy": "F 100%", "motion": "stretches Nb–F and V–F"}]}, "structure": {"cell": {"a": 5.246, "b": 5.26, "c": 5.531, "alpha": 64.7, "beta": 63.33, "gamma": 61.99}, "sites": [["Nb", "1a", 0, 0, 0], ["V", "1h", 0.5, 0.5, 0.5], ["F", "2i", 0.1475, 0.3409, 0.768], ["F", "2i", 0.2276, 0.8491, 0.2682], ["F", "2i", 0.3723, 0.7545, 0.7575]], "relaxed_in": "r²SCAN+U (U = 1 eV on V)", "starting_structure": "a calculated one from the Materials Project"}, "ground_state": {"method": "r²SCAN+U", "program": "dft", "energy_above_hull_meV_per_atom": 5, "magnetic_order": "ferromagnetic"}, "notes_on_the_results": {"notes": ["The second strongest line, at 512 cm⁻¹, is 89% as strong as the strongest, so a small error could make them change places.", "The Born charges, as means over directions and each element's atoms, are 4.96 for Nb, 1.94 for V and −1.15 for F.", "The remaining notes are on the crystal's structure and ground state.", "The crystal's relaxation began in space group R-3 with 8 atoms in the primitive cell, and didn't keep that symmetry.", "The crystal has moments on Nb, which has no U, and in our tests on such compounds the gap in r²SCAN+U was typically a third of HSE06's."]}, "run_times": {"this_property": ["r²SCAN+U finite-difference Γ-point phonons with their ground state (8 atoms, 7×7×7 k-mesh, spin-polarised): 8.0 min on 16 vCPUs (AMD EPYC).", "r²SCAN+U single point with Berry-phase polarisation, 25 runs (8 atoms, 7×7×7 k-mesh, spin-polarised): 35 to 60 s each on 16 vCPUs (AMD EPYC), summing to 19 min.", "HSE06 single point (8 atoms, 80 k-points, spin-polarised): 32 s on 16 vCPUs (AMD EPYC).", "HSE06 DFPT permittivity and Born charges with their ground state (8 atoms, 80 k-points, 96-point k-mesh for the field's response in a reduced basis, 3×3×3 k-mesh for the exact exchange in that response, spin-polarised): 19 min on 32 vCPUs (AMD EPYC).", "Together these used 18 vCPU-hours."]}}